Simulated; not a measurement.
{"material": "amorphous Zn₀.₆Al₀.₄O₁.₂ on GaN", "family": "amorphous insulators on GaN and silicon carbide", "design": {"channel": "GaN", "host": "Zn", "guest": "Al", "share": 0.4, "nitrogen": 0}, "what": "one periodic stack of amorphous Zn₀.₆Al₀.₄O₁.₂ and GaN(0001), with two interfaces", "formula": "Al26Ga120Zn39H18N120O87", "method": "Quenched from the melt with the learned potential PET-MAD, and partly relaxed in r²SCAN with the channel's inner planes held. The barriers use this stack's line-up, HSE06 edges for the channel, and dielectric-dependent PBE0 edges for the vibrating glass. The channel is two mirrored halves, whose backs are capped with hydrogen and face each other across a gap.", "check_against_measurements": {"summary": "Barriers for holes were compared with 18 photoemission values from three groups, mostly of simple oxides on GaN. A change of insulator within one group's values was 0.63 eV off, against 1.03 eV for predicting no change, but among the metal oxides alone it was hardly better than predicting no change. Barriers for electrons failed the same check (1.6 eV off, no better than no change), and oxynitrides, the interface's own dipole and the other properties are unchecked.", "properties": {"barrier for holes": {"bar": "missed, with an error in a change of 0.63 eV, where 0.5 was allowed and predicting no change gives 1.03", "least_change_taken_as_resolved": "0.65 eV"}}, "failed": {"barrier for electrons": "an error in a change of 1.63 eV, against a bar of 0.50 and 1.60 for predicting no change"}}, "known_limit": "Against 12 measured cases on GaN and SiC, ten of this method's conduction edges were within about 0.8 eV, as often high as low. MgO's was about 3 eV too low, and that of an oxide of Al and Ti 1.5 eV too high. So a change in the barrier for electrons between insulators was no better than predicting none.", "caveats": ["By our own rule, a cell is partly crystallised if its cations' strongest Bragg peak is over half a perfect crystal's. Glassy ones have 0.15 to 0.4 of it, and some lie between.", "The hybrid's gaps of these glasses can miss those of real films by about 2 eV either way. Silica's is 9.9 eV against a measured 8.9 (Afanas'ev and Stesmans, 2000), and MgO's barriers on GaN are 2.3 eV for holes and 0.1 for electrons, against a measured 1.2 and 2.8 (Supardan and colleagues, 2019)."], "against_photoemission": "This very pair wasn't compared. In the check's ZnO on GaN, the barrier for holes is 0.71 eV below one group's measured value. This design may miss by another amount.", "quench_ps": 14.4, "partly_crystallised": false, "strongest_bragg_peak_of_the_cations": 0.163, "barriers_ev": {"electrons": 0.478, "holes": 1.107}, "r2scan_gap_at_one_k_point_ev": 2.015, "largest_force_left_ev_angstrom": 0.106, "structure_from_learned_potential": {"lattice_angstrom": [[9.567, 5.524, 0.0], [-9.567, 5.524, 0.0], [0.0, 0.0, 48.555]], "sites_fractional": [["Ga", 0.0026, 0.5055, 0.5784], ["Ga", 0.1679, 0.8373, 0.5779], ["Ga", 0.0002, 0.005, 0.5763], ["Ga", 0.1635, 0.3355, 0.5775], ["Ga", 0.3366, 0.6698, 0.5795], ["Ga", 0.3356, 0.1698, 0.577], ["Ga", 0.5009, 0.5025, 0.5758], ["Ga", 0.6651, 0.8346, 0.5765], ["Ga", 0.4969, 0.9985, 0.5772], ["Ga", 0.6689, 0.3363, 0.5772], ["Ga", 0.8353, 0.6698, 0.576], ["Ga", 0.8237, 0.1657, 0.5793], ["N", 0.1712, 0.6707, 0.5654], ["N", 0.3317, 0.0016, 0.5643], ["N", 0.1671, 0.1713, 0.5642], ["N", 0.3316, 0.5008, 0.5648], ["N", 0.4984, 0.8311, 0.5639], ["N", 0.5019, 0.3365, 0.5642], ["N", 0.6685, 0.6682, 0.5638], ["N", 0.8312, 0.0038, 0.5649], ["N", 0.6637, 0.1678, 0.5643], ["N", 0.8377, 0.5045, 0.5641], ["N", 0.0007, 0.8376, 0.5641], ["N", 0.9941, 0.3333, 0.5661], ["Ga", 0.1679, 0.6674, 0.5249], ["Ga", 0.3331, 1.0, 0.5243], ["Ga", 0.167, 0.1676, 0.5242], ["Ga", 0.3328, 0.5005, 0.5245], ["Ga", 0.4991, 0.8324, 0.5242], ["Ga", 0.5004, 0.3335, 0.5241], ["Ga", 0.6671, 0.667, 0.5238], ["Ga", 0.8329, 0.0009, 0.5244], ["Ga", 0.6665, 0.1667, 0.5244], ["Ga", 0.8342, 0.5004, 0.5242], ["Ga", 0.0005, 0.8339, 0.5241], ["Ga", 0.9987, 0.333, 0.525], ["N", 0.0, 0.5, 0.5112], ["N", 0.1667, 0.8333, 0.5112], ["N", 0.0, 0.0, 0.5112], ["N", 0.1667, 0.3333, 0.5112], ["N", 0.3333, 0.6667, 0.5112], ["N", 0.3333, 0.1667, 0.5112], ["N", 0.5, 0.5, 0.5112], ["N", 0.6667, 0.8333, 0.5112], ["N", 0.5, 0.0, 0.5112], ["N", 0.6667, 0.3333, 0.5112], ["N", 0.8333, 0.6667, 0.5112], ["N", 0.8333, 0.1667, 0.5112], ["Ga", 0.0, 0.5, 0.4709], ["Ga", 0.1667, 0.8333, 0.4709], ["Ga", 0.0, 0.0, 0.4709], ["Ga", 0.1667, 0.3333, 0.4709], ["Ga", 0.3333, 0.6667, 0.4709], ["Ga", 0.3333, 0.1667, 0.4709], ["Ga", 0.5, 0.5, 0.4709], ["Ga", 0.6667, 0.8333, 0.4709], ["Ga", 0.5, 0.0, 0.4709], ["Ga", 0.6667, 0.3333, 0.4709], ["Ga", 0.8333, 0.6667, 0.4709], ["Ga", 0.8333, 0.1667, 0.4709], ["N", 0.1667, 0.6667, 0.4577], ["N", 0.3333, 1.0, 0.4577], ["N", 0.1667, 0.1667, 0.4577], ["N", 0.3333, 0.5, 0.4577], ["N", 0.5, 0.8333, 0.4577], ["N", 0.5, 0.3333, 0.4577], ["N", 0.6667, 0.6667, 0.4577], ["N", 0.8333, 1.0, 0.4577], ["N", 0.6667, 0.1667, 0.4577], ["N", 0.8333, 0.5, 0.4577], ["N", 0.0, 0.8333, 0.4577], ["N", 1.0, 0.3333, 0.4577], ["Ga", 0.1667, 0.6667, 0.4174], ["Ga", 0.3333, 1.0, 0.4174], ["Ga", 0.1667, 0.1667, 0.4174], ["Ga", 0.3333, 0.5, 0.4174], ["Ga", 0.5, 0.8333, 0.4174], ["Ga", 0.5, 0.3333, 0.4174], ["Ga", 0.6667, 0.6667, 0.4174], ["Ga", 0.8333, 1.0, 0.4174], ["Ga", 0.6667, 0.1667, 0.4174], ["Ga", 0.8333, 0.5, 0.4174], ["Ga", 0.0, 0.8333, 0.4174], ["Ga", 1.0, 0.3333, 0.4174], ["N", 0.0, 0.5, 0.4042], ["N", 0.1667, 0.8333, 0.4042], ["N", 0.0, 0.0, 0.4042], ["N", 0.1667, 0.3333, 0.4042], ["N", 0.3333, 0.6667, 0.4042], ["N", 0.3333, 0.1667, 0.4042], ["N", 0.5, 0.5, 0.4042], ["N", 0.6667, 0.8333, 0.4042], ["N", 0.5, 0.0, 0.4042], ["N", 0.6667, 0.3333, 0.4042], ["N", 0.8333, 0.6667, 0.4042], ["N", 0.8333, 0.1667, 0.4042], ["Ga", 0.0, 0.5, 0.3639], ["Ga", 0.1667, 0.8333, 0.3639], ["Ga", 0.0, 0.0, 0.3639], ["Ga", 0.1667, 0.3333, 0.3639], ["Ga", 0.3333, 0.6667, 0.3639], ["Ga", 0.3333, 0.1667, 0.3639], ["Ga", 0.5, 0.5, 0.3639], ["Ga", 0.6667, 0.8333, 0.3639], ["Ga", 0.5, 0.0, 0.3639], ["Ga", 0.6667, 0.3333, 0.3639], ["Ga", 0.8333, 0.6667, 0.3639], ["Ga", 0.8333, 0.1667, 0.3639], ["N", 0.1667, 0.6667, 0.3507], ["N", 0.3333, 1.0, 0.3507], ["N", 0.1667, 0.1667, 0.3507], ["N", 0.3333, 0.5, 0.3507], ["N", 0.5, 0.8333, 0.3507], ["N", 0.5, 0.3333, 0.3507], ["N", 0.6667, 0.6667, 0.3507], ["N", 0.8333, 1.0, 0.3507], ["N", 0.6667, 0.1667, 0.3507], ["N", 0.8333, 0.5, 0.3507], ["N", 0.0, 0.8333, 0.3507], ["N", 1.0, 0.3333, 0.3507], ["H", 0.3333, 1.0, 0.3297], ["H", 0.1667, 0.1667, 0.3297], ["H", 0.3333, 0.5, 0.3297], ["H", 0.5, 0.8333, 0.3297], ["H", 0.6667, 0.6667, 0.3297], ["H", 0.6667, 0.1667, 0.3297], ["H", 0.8333, 0.5, 0.3297], ["H", 0.0, 0.8333, 0.3297], ["H", 1.0, 0.3333, 0.3297], ["Ga", 0.0005, 0.5007, 0.9988], ["Ga", 0.1706, 0.8326, 0.9983], ["Ga", 0.0022, 0.9974, 0.9997], ["Ga", 0.1693, 0.3308, 0.0022], ["Ga", 0.3341, 0.6644, 0.0002], ["Ga", 0.3345, 0.1662, 0.0003], ["Ga", 0.5012, 0.4976, 0.0011], ["Ga", 0.6649, 0.8286, 0.0001], ["Ga", 0.5059, 0.0028, 0.9992], ["Ga", 0.6677, 0.3361, 0.0019], ["Ga", 0.8316, 0.663, 0.9988], ["Ga", 0.8335, 0.1642, 0.0013], ["N", 0.1676, 0.6661, 0.0125], ["N", 0.3369, 0.9988, 0.0121], ["N", 0.1671, 0.1628, 0.0143], ["N", 0.3344, 0.4988, 0.014], ["N", 0.4998, 0.8346, 0.013], ["N", 0.499, 0.3311, 0.014], ["N", 0.6684, 0.6656, 0.0138], ["N", 0.8337, 0.9967, 0.0124], ["N", 0.6685, 0.1672, 0.0138], ["N", 0.8366, 0.5007, 0.0135], ["N", 0.0022, 0.8301, 0.0122], ["N", 0.0003, 0.333, 0.0131], ["Ga", 0.1667, 0.6668, 0.0529], ["Ga", 0.3337, 0.9994, 0.0529], ["Ga", 0.1667, 0.1657, 0.0539], ["Ga", 0.3338, 0.5002, 0.0538], ["Ga", 0.5, 0.8338, 0.0533], ["Ga", 0.4995, 0.333, 0.0539], ["Ga", 0.6675, 0.6668, 0.0535], ["Ga", 0.8336, 0.9992, 0.0532], ["Ga", 0.6665, 0.1664, 0.0538], ["Ga", 0.8345, 0.5009, 0.0534], ["Ga", 0.0004, 0.8325, 0.0527], ["Ga", 1.0, 0.3339, 0.0534], ["N", 0.0, 0.5, 0.0667], ["N", 0.1667, 0.8333, 0.0667], ["N", 0.0, 0.0, 0.0667], ["N", 0.1667, 0.3333, 0.0667], ["N", 0.3333, 0.6667, 0.0667], ["N", 0.3333, 0.1667, 0.0667], ["N", 0.5, 0.5, 0.0667], ["N", 0.6667, 0.8333, 0.0667], ["N", 0.5, 0.0, 0.0667], ["N", 0.6667, 0.3333, 0.0667], ["N", 0.8333, 0.6667, 0.0667], ["N", 0.8333, 0.1667, 0.0667], ["Ga", 0.0, 0.5, 0.107], ["Ga", 0.1667, 0.8333, 0.107], ["Ga", 0.0, 0.0, 0.107], ["Ga", 0.1667, 0.3333, 0.107], ["Ga", 0.3333, 0.6667, 0.107], ["Ga", 0.3333, 0.1667, 0.107], ["Ga", 0.5, 0.5, 0.107], ["Ga", 0.6667, 0.8333, 0.107], ["Ga", 0.5, 0.0, 0.107], ["Ga", 0.6667, 0.3333, 0.107], ["Ga", 0.8333, 0.6667, 0.107], ["Ga", 0.8333, 0.1667, 0.107], ["N", 0.1667, 0.6667, 0.1202], ["N", 0.3333, 1.0, 0.1202], ["N", 0.1667, 0.1667, 0.1202], ["N", 0.3333, 0.5, 0.1202], ["N", 0.5, 0.8333, 0.1202], ["N", 0.5, 0.3333, 0.1202], ["N", 0.6667, 0.6667, 0.1202], ["N", 0.8333, 1.0, 0.1202], ["N", 0.6667, 0.1667, 0.1202], ["N", 0.8333, 0.5, 0.1202], ["N", 0.0, 0.8333, 0.1202], ["N", 1.0, 0.3333, 0.1202], ["Ga", 0.1667, 0.6667, 0.1605], ["Ga", 0.3333, 1.0, 0.1605], ["Ga", 0.1667, 0.1667, 0.1605], ["Ga", 0.3333, 0.5, 0.1605], ["Ga", 0.5, 0.8333, 0.1605], ["Ga", 0.5, 0.3333, 0.1605], ["Ga", 0.6667, 0.6667, 0.1605], ["Ga", 0.8333, 1.0, 0.1605], ["Ga", 0.6667, 0.1667, 0.1605], ["Ga", 0.8333, 0.5, 0.1605], ["Ga", 0.0, 0.8333, 0.1605], ["Ga", 1.0, 0.3333, 0.1605], ["N", 0.0, 0.5, 0.1737], ["N", 0.1667, 0.8333, 0.1737], ["N", 0.0, 0.0, 0.1737], ["N", 0.1667, 0.3333, 0.1737], ["N", 0.3333, 0.6667, 0.1737], ["N", 0.3333, 0.1667, 0.1737], ["N", 0.5, 0.5, 0.1737], ["N", 0.6667, 0.8333, 0.1737], ["N", 0.5, 0.0, 0.1737], ["N", 0.6667, 0.3333, 0.1737], ["N", 0.8333, 0.6667, 0.1737], ["N", 0.8333, 0.1667, 0.1737], ["Ga", 0.0, 0.5, 0.214], ["Ga", 0.1667, 0.8333, 0.214], ["Ga", 0.0, 0.0, 0.214], ["Ga", 0.1667, 0.3333, 0.214], ["Ga", 0.3333, 0.6667, 0.214], ["Ga", 0.3333, 0.1667, 0.214], ["Ga", 0.5, 0.5, 0.214], ["Ga", 0.6667, 0.8333, 0.214], ["Ga", 0.5, 0.0, 0.214], ["Ga", 0.6667, 0.3333, 0.214], ["Ga", 0.8333, 0.6667, 0.214], ["Ga", 0.8333, 0.1667, 0.214], ["N", 0.1667, 0.6667, 0.2271], ["N", 0.3333, 1.0, 0.2271], ["N", 0.1667, 0.1667, 0.2271], ["N", 0.3333, 0.5, 0.2271], ["N", 0.5, 0.8333, 0.2271], ["N", 0.5, 0.3333, 0.2271], ["N", 0.6667, 0.6667, 0.2271], ["N", 0.8333, 1.0, 0.2271], ["N", 0.6667, 0.1667, 0.2271], ["N", 0.8333, 0.5, 0.2271], ["N", 0.0, 0.8333, 0.2271], ["N", 1.0, 0.3333, 0.2271], ["H", 0.3333, 1.0, 0.2481], ["H", 0.1667, 0.1667, 0.2481], ["H", 0.3333, 0.5, 0.2481], ["H", 0.5, 0.8333, 0.2481], ["H", 0.6667, 0.6667, 0.2481], ["H", 0.6667, 0.1667, 0.2481], ["H", 0.8333, 0.5, 0.2481], ["H", 0.0, 0.8333, 0.2481], ["H", 1.0, 0.3333, 0.2481], ["Zn", 0.6605, 0.4939, 0.9435], ["O", 0.5081, 0.5092, 0.9636], ["O", 0.8479, 0.9019, 0.668], ["Al", 0.5727, 0.5536, 0.801], ["Al", 0.3076, 0.0624, 0.8731], ["O", 0.5055, 0.515, 0.6151], ["Al", 0.6892, 0.209, 0.9498], ["Al", 0.7231, 0.1349, 0.8311], ["O", 0.8098, 0.326, 0.7656], ["Al", 0.577, 0.8822, 0.7371], ["O", 0.7875, 0.4085, 0.7165], ["Zn", 0.1859, 0.658, 0.9439], ["O", 0.1797, 0.6445, 0.9029], ["O", 0.7991, 0.6596, 0.7061], ["Al", 0.4318, 0.5643, 0.7464], ["Zn", 0.6673, 0.5077, 0.6309], ["Zn", 0.2574, 0.6427, 0.7713], ["O", 0.6856, 0.8369, 0.7162], ["Zn", 0.323, 0.337, 0.6284], ["O", 0.6875, 0.3612, 0.614], ["O", 0.1405, 0.835, 0.6159], ["O", 0.6047, 0.4268, 0.906], ["O", 0.7278, 0.1882, 0.864], ["Al", 0.3009, 0.4054, 0.6902], ["O", 0.9783, 0.9702, 0.7175], ["Zn", 0.3488, 0.0152, 0.9444], ["O", 0.7527, 0.918, 0.9087], ["O", 0.191, 0.3012, 0.8178], ["Al", 0.6278, 0.0505, 0.6361], ["Zn", 0.9909, 0.8192, 0.9469], ["Zn", 0.0531, 0.0193, 0.7558], ["O", 0.1515, 0.2971, 0.9646], ["O", 0.0258, 0.5406, 0.6166], ["O", 0.2557, 0.4703, 0.7589], ["Al", 0.5861, 0.7899, 0.8959], ["Zn", 0.382, 0.0128, 0.7347], ["O", 0.5638, 0.569, 0.7656], ["Zn", 0.9969, 0.3326, 0.6881], ["Zn", 0.0069, 0.3257, 0.9523], ["O", 0.1924, 0.5546, 0.8455], ["O", 0.9806, 0.1685, 0.7639], ["Zn", 0.7982, 0.1452, 0.7638], ["Zn", 0.632, 0.3025, 0.7792], ["O", 0.5696, 0.6763, 0.6642], ["Zn", 0.9784, 0.1688, 0.6319], ["Al", 0.2259, 0.1867, 0.7983], ["O", 0.6281, 0.8069, 0.963], ["Zn", 0.0601, 0.9484, 0.8389], ["O", 0.2107, 0.9215, 0.7544], ["O", 0.7257, 0.7105, 0.8131], ["O", 0.9124, 0.7966, 0.7578], ["Zn", 0.4832, 0.9946, 0.6837], ["O", 0.0172, 0.3575, 0.7271], ["Zn", 0.5308, 0.9023, 0.8], ["Zn", 0.6094, 0.5584, 0.691], ["O", 0.0513, 0.0291, 0.8012], ["O", 0.4945, 0.9736, 0.6133], ["O", 0.3814, 0.3562, 0.6651], ["O", 0.9848, 0.7992, 0.9072], ["Al", 0.9332, 0.4483, 0.7385], ["Zn", 0.2029, 0.6436, 0.6972], ["O", 0.3287, 0.1774, 0.6145], ["Al", 0.4967, 0.2244, 0.8249], ["Zn", 0.1693, 0.5116, 0.6364], ["Al", 0.1674, 0.1597, 0.9493], ["O", 0.2171, 0.4993, 0.6767], ["O", 0.9883, 0.6912, 0.6651], ["O", 0.5955, 0.1501, 0.8115], ["Al", 0.8312, 0.8035, 0.7257], ["O", 0.5035, 0.6314, 0.9148], ["Al", 0.8652, 0.5466, 0.6894], ["O", 0.1841, 0.8312, 0.9589], ["O", 0.3043, 0.4044, 0.8705], ["O", 0.153, 0.339, 0.6167], ["Zn", 0.7772, 0.3319, 0.6447], ["Zn", 0.8903, 0.8896, 0.8932], ["Al", 0.1136, 0.5027, 0.8786], ["Zn", 0.9662, 0.6349, 0.8967], ["O", 0.9972, 0.0135, 0.6146], ["O", 0.3386, 0.6493, 0.9622], ["O", 0.1414, 0.0182, 0.6685], ["O", 0.6107, 0.9412, 0.6642], ["O", 0.0762, 0.8026, 0.8164], ["O", 0.8207, 0.1727, 0.9623], ["Zn", 0.8395, 0.8437, 0.6307], ["O", 0.5365, 0.0428, 0.9598], ["Al", 0.0025, 0.6782, 0.6299], ["Al", 0.2899, 0.4629, 0.8362], ["O", 0.1985, 0.2699, 0.7134], ["Zn", 0.1455, 0.8595, 0.6801], ["Zn", 0.1734, 0.0164, 0.63], ["O", 0.6857, 0.4625, 0.6684], ["Al", 0.8533, 0.2883, 0.887], ["O", 0.683, 0.9579, 0.8262], ["O", 0.8466, 0.6752, 0.6157], ["O", 0.7391, 0.246, 0.9156], ["Zn", 0.0538, 0.7396, 0.7471], ["Zn", 0.5739, 0.2445, 0.8945], ["Al", 0.4883, 0.6455, 0.9499], ["O", 0.4953, 0.2114, 0.752], ["O", 0.59, 0.7268, 0.8639], ["O", 0.4359, 0.5592, 0.8171], ["O", 0.0195, 0.4983, 0.9604], ["O", 0.4987, 0.8721, 0.9095], ["O", 0.3153, 0.1554, 0.9624], ["O", 0.3299, 0.799, 0.7989], ["O", 0.0046, 0.1839, 0.6705], ["O", 0.2665, 0.8915, 0.8612], ["O", 0.0238, 0.9987, 0.9617], ["Zn", 0.3364, 0.8472, 0.8938], ["Zn", 0.4842, 0.4842, 0.8904], ["O", 0.3506, 0.6484, 0.6181], ["O", 0.6611, 0.8108, 0.6143], ["Zn", 0.6168, 0.2455, 0.7196], ["O", 0.6544, 0.9602, 0.7683], ["O", 0.5537, 0.0146, 0.7219], ["O", 0.3777, 0.0596, 0.906], ["O", 0.8001, 0.1526, 0.6189], ["Zn", 0.9063, 0.7776, 0.7977], ["Zn", 0.2486, 0.9288, 0.7937], ["O", 0.2955, 0.8415, 0.6925], ["Al", 0.1616, 0.2412, 0.8827], ["O", 0.1595, 0.1845, 0.9151], ["Zn", 0.4935, 0.2636, 0.6673], ["Zn", 0.6528, 0.9548, 0.9384], ["O", 0.8825, 0.9022, 0.854], ["O", 0.423, 0.7231, 0.7432], ["Al", 0.0079, 0.0374, 0.6838], ["O", 0.3314, 0.1204, 0.8092], ["O", 0.8884, 0.2524, 0.8159], ["O", 0.228, 0.2105, 0.7623], ["O", 0.5959, 0.1644, 0.658], ["O", 0.5777, 0.3923, 0.8084], ["O", 0.829, 0.6554, 0.961], ["O", 0.9363, 0.4733, 0.8798], ["O", 0.0443, 0.5648, 0.7696], ["O", 0.4439, 0.5011, 0.7133], ["Al", 0.1299, 0.3035, 0.7449], ["Al", 0.6769, 0.8442, 0.6788], ["Zn", 0.9895, 0.1646, 0.8059], ["Zn", 0.3569, 0.2448, 0.7309], ["Zn", 0.2111, 0.7423, 0.834], ["O", 0.1725, 0.1002, 0.8651], ["O", 0.6684, 0.3398, 0.964], ["O", 0.4269, 0.1601, 0.7018], ["O", 0.4642, 0.2057, 0.8599], ["Al", 0.5119, 0.6708, 0.6302], ["O", 0.0345, 0.3127, 0.885], ["Al", 0.7142, 0.8207, 0.8391], ["O", 0.03, 0.6134, 0.7167], ["O", 0.9211, 0.4302, 0.6695], ["Zn", 0.9542, 0.4165, 0.7954]]}, "structure_after_r2scan": {"lattice_angstrom": [[9.567, 5.524, 0.0], [-9.567, 5.524, 0.0], [0.0, 0.0, 48.555]], "sites_fractional": [["Ga", 0.003, 0.505, 0.5786], ["Ga", 0.1684, 0.8365, 0.578], ["Ga", 0.0007, 0.0044, 0.5765], ["Ga", 0.164, 0.3349, 0.5778], ["Ga", 0.3372, 0.6692, 0.5799], ["Ga", 0.3362, 0.1697, 0.5774], ["Ga", 0.5015, 0.5022, 0.5763], ["Ga", 0.6658, 0.8341, 0.5768], ["Ga", 0.4978, 0.9981, 0.5778], ["Ga", 0.6697, 0.3359, 0.5778], ["Ga", 0.8359, 0.6692, 0.5764], ["Ga", 0.8244, 0.1651, 0.5794], ["N", 0.1719, 0.6702, 0.5655], ["N", 0.3326, 0.0015, 0.5646], ["N", 0.1677, 0.1709, 0.5643], ["N", 0.3323, 0.5004, 0.565], ["N", 0.499, 0.8308, 0.5641], ["N", 0.5027, 0.3364, 0.5645], ["N", 0.6691, 0.6678, 0.564], ["N", 0.8317, 0.0032, 0.5649], ["N", 0.6643, 0.1676, 0.5645], ["N", 0.8381, 0.504, 0.5643], ["N", 0.0012, 0.837, 0.5642], ["N", 0.9949, 0.333, 0.5662], ["Ga", 0.1681, 0.6674, 0.525], ["Ga", 0.3333, 0.0, 0.5245], ["Ga", 0.1672, 0.1676, 0.5243], ["Ga", 0.3329, 0.5005, 0.5246], ["Ga", 0.4992, 0.8325, 0.5244], ["Ga", 0.5005, 0.3335, 0.5243], ["Ga", 0.6672, 0.6669, 0.524], ["Ga", 0.8329, 0.0008, 0.5245], ["Ga", 0.6665, 0.1667, 0.5246], ["Ga", 0.8342, 0.5004, 0.5244], ["Ga", 0.0004, 0.8338, 0.5242], ["Ga", 0.9987, 0.3331, 0.5251], ["N", 0.0, 0.5, 0.5112], ["N", 0.1667, 0.8333, 0.5112], ["N", 0.0, 0.0, 0.5112], ["N", 0.1667, 0.3333, 0.5112], ["N", 0.3333, 0.6667, 0.5112], ["N", 0.3333, 0.1667, 0.5112], ["N", 0.5, 0.5, 0.5112], ["N", 0.6667, 0.8333, 0.5112], ["N", 0.5, 0.0, 0.5112], ["N", 0.6667, 0.3333, 0.5112], ["N", 0.8333, 0.6667, 0.5112], ["N", 0.8333, 0.1667, 0.5112], ["Ga", 0.0, 0.5, 0.4709], ["Ga", 0.1667, 0.8333, 0.4709], ["Ga", 0.0, 0.0, 0.4709], ["Ga", 0.1667, 0.3333, 0.4709], ["Ga", 0.3333, 0.6667, 0.4709], ["Ga", 0.3333, 0.1667, 0.4709], ["Ga", 0.5, 0.5, 0.4709], ["Ga", 0.6667, 0.8333, 0.4709], ["Ga", 0.5, 0.0, 0.4709], ["Ga", 0.6667, 0.3333, 0.4709], ["Ga", 0.8333, 0.6667, 0.4709], ["Ga", 0.8333, 0.1667, 0.4709], ["N", 0.1667, 0.6667, 0.4577], ["N", 0.3333, 1.0, 0.4577], ["N", 0.1667, 0.1667, 0.4577], ["N", 0.3333, 0.5, 0.4577], ["N", 0.5, 0.8333, 0.4577], ["N", 0.5, 0.3333, 0.4577], ["N", 0.6667, 0.6667, 0.4577], ["N", 0.8333, 1.0, 0.4577], ["N", 0.6667, 0.1667, 0.4577], ["N", 0.8333, 0.5, 0.4577], ["N", 0.0, 0.8333, 0.4577], ["N", 1.0, 0.3333, 0.4577], ["Ga", 0.1667, 0.6667, 0.4174], ["Ga", 0.3333, 1.0, 0.4174], ["Ga", 0.1667, 0.1667, 0.4174], ["Ga", 0.3333, 0.5, 0.4174], ["Ga", 0.5, 0.8333, 0.4174], ["Ga", 0.5, 0.3333, 0.4174], ["Ga", 0.6667, 0.6667, 0.4174], ["Ga", 0.8333, 1.0, 0.4174], ["Ga", 0.6667, 0.1667, 0.4174], ["Ga", 0.8333, 0.5, 0.4174], ["Ga", 0.0, 0.8333, 0.4174], ["Ga", 1.0, 0.3333, 0.4174], ["N", 0.0, 0.5, 0.4042], ["N", 0.1667, 0.8333, 0.4042], ["N", 0.0, 0.0, 0.4042], ["N", 0.1667, 0.3333, 0.4042], ["N", 0.3333, 0.6667, 0.4042], ["N", 0.3333, 0.1667, 0.4042], ["N", 0.5, 0.5, 0.4042], ["N", 0.6667, 0.8333, 0.4042], ["N", 0.5, 0.0, 0.4042], ["N", 0.6667, 0.3333, 0.4042], ["N", 0.8333, 0.6667, 0.4042], ["N", 0.8333, 0.1667, 0.4042], ["Ga", 0.0, 0.5, 0.3639], ["Ga", 0.1667, 0.8333, 0.3639], ["Ga", 0.0, 0.0, 0.3639], ["Ga", 0.1667, 0.3333, 0.3639], ["Ga", 0.3333, 0.6667, 0.3639], ["Ga", 0.3333, 0.1667, 0.3639], ["Ga", 0.5, 0.5, 0.3639], ["Ga", 0.6667, 0.8333, 0.3639], ["Ga", 0.5, 0.0, 0.3639], ["Ga", 0.6667, 0.3333, 0.3639], ["Ga", 0.8333, 0.6667, 0.3639], ["Ga", 0.8333, 0.1667, 0.3639], ["N", 0.1667, 0.6667, 0.3507], ["N", 0.3333, 1.0, 0.3507], ["N", 0.1667, 0.1667, 0.3507], ["N", 0.3333, 0.5, 0.3507], ["N", 0.5, 0.8333, 0.3507], ["N", 0.5, 0.3333, 0.3507], ["N", 0.6667, 0.6667, 0.3507], ["N", 0.8333, 1.0, 0.3507], ["N", 0.6667, 0.1667, 0.3507], ["N", 0.8333, 0.5, 0.3507], ["N", 0.0, 0.8333, 0.3507], ["N", 1.0, 0.3333, 0.3507], ["H", 0.3333, 1.0, 0.3297], ["H", 0.1667, 0.1667, 0.3297], ["H", 0.3333, 0.5, 0.3297], ["H", 0.5, 0.8333, 0.3297], ["H", 0.6667, 0.6667, 0.3297], ["H", 0.6667, 0.1667, 0.3297], ["H", 0.8333, 0.5, 0.3297], ["H", 0.0, 0.8333, 0.3297], ["H", 1.0, 0.3333, 0.3297], ["Ga", 0.0, 0.501, 0.9988], ["Ga", 0.1696, 0.8322, 0.9987], ["Ga", 0.9995, 0.9951, 0.0004], ["Ga", 0.1666, 0.3297, 0.0008], ["Ga", 0.3339, 0.6647, 0.0004], ["Ga", 0.3312, 0.1658, 0.9996], ["Ga", 0.5003, 0.4976, 0.0008], ["Ga", 0.6634, 0.8286, 0.0007], ["Ga", 0.5029, 0.003, 0.999], ["Ga", 0.6667, 0.3353, 0.0013], ["Ga", 0.8303, 0.6627, 0.9988], ["Ga", 0.8301, 0.1619, 0.0015], ["N", 0.1671, 0.6656, 0.0127], ["N", 0.3345, 0.9998, 0.0122], ["N", 0.165, 0.1633, 0.014], ["N", 0.3319, 0.4967, 0.0135], ["N", 0.4985, 0.8353, 0.0133], ["N", 0.4975, 0.3302, 0.0134], ["N", 0.6672, 0.6651, 0.014], ["N", 0.8323, 0.9964, 0.0128], ["N", 0.6672, 0.167, 0.0138], ["N", 0.8354, 0.5, 0.0133], ["N", 0.001, 0.8288, 0.0125], ["N", 0.9982, 0.3316, 0.0125], ["Ga", 0.1666, 0.6667, 0.053], ["Ga", 0.3335, 0.9999, 0.0528], ["Ga", 0.1667, 0.1663, 0.0536], ["Ga", 0.3333, 0.4996, 0.0535], ["Ga", 0.4997, 0.8341, 0.0533], ["Ga", 0.4992, 0.3328, 0.0535], ["Ga", 0.6674, 0.6666, 0.0536], ["Ga", 0.8333, 0.9993, 0.0534], ["Ga", 0.6662, 0.1665, 0.0537], ["Ga", 0.8342, 0.5007, 0.0533], ["Ga", 0.0001, 0.8321, 0.0529], ["Ga", 1.0, 0.3338, 0.0532], ["N", 0.0, 0.5, 0.0667], ["N", 0.1667, 0.8333, 0.0667], ["N", 0.0, 0.0, 0.0667], ["N", 0.1667, 0.3333, 0.0667], ["N", 0.3333, 0.6667, 0.0667], ["N", 0.3333, 0.1667, 0.0667], ["N", 0.5, 0.5, 0.0667], ["N", 0.6667, 0.8333, 0.0667], ["N", 0.5, 0.0, 0.0667], ["N", 0.6667, 0.3333, 0.0667], ["N", 0.8333, 0.6667, 0.0667], ["N", 0.8333, 0.1667, 0.0667], ["Ga", 0.0, 0.5, 0.107], ["Ga", 0.1667, 0.8333, 0.107], ["Ga", 0.0, 0.0, 0.107], ["Ga", 0.1667, 0.3333, 0.107], ["Ga", 0.3333, 0.6667, 0.107], ["Ga", 0.3333, 0.1667, 0.107], ["Ga", 0.5, 0.5, 0.107], ["Ga", 0.6667, 0.8333, 0.107], ["Ga", 0.5, 0.0, 0.107], ["Ga", 0.6667, 0.3333, 0.107], ["Ga", 0.8333, 0.6667, 0.107], ["Ga", 0.8333, 0.1667, 0.107], ["N", 0.1667, 0.6667, 0.1202], ["N", 0.3333, 1.0, 0.1202], ["N", 0.1667, 0.1667, 0.1202], ["N", 0.3333, 0.5, 0.1202], ["N", 0.5, 0.8333, 0.1202], ["N", 0.5, 0.3333, 0.1202], ["N", 0.6667, 0.6667, 0.1202], ["N", 0.8333, 1.0, 0.1202], ["N", 0.6667, 0.1667, 0.1202], ["N", 0.8333, 0.5, 0.1202], ["N", 0.0, 0.8333, 0.1202], ["N", 1.0, 0.3333, 0.1202], ["Ga", 0.1667, 0.6667, 0.1605], ["Ga", 0.3333, 1.0, 0.1605], ["Ga", 0.1667, 0.1667, 0.1605], ["Ga", 0.3333, 0.5, 0.1605], ["Ga", 0.5, 0.8333, 0.1605], ["Ga", 0.5, 0.3333, 0.1605], ["Ga", 0.6667, 0.6667, 0.1605], ["Ga", 0.8333, 1.0, 0.1605], ["Ga", 0.6667, 0.1667, 0.1605], ["Ga", 0.8333, 0.5, 0.1605], ["Ga", 0.0, 0.8333, 0.1605], ["Ga", 1.0, 0.3333, 0.1605], ["N", 0.0, 0.5, 0.1737], ["N", 0.1667, 0.8333, 0.1737], ["N", 0.0, 0.0, 0.1737], ["N", 0.1667, 0.3333, 0.1737], ["N", 0.3333, 0.6667, 0.1737], ["N", 0.3333, 0.1667, 0.1737], ["N", 0.5, 0.5, 0.1737], ["N", 0.6667, 0.8333, 0.1737], ["N", 0.5, 0.0, 0.1737], ["N", 0.6667, 0.3333, 0.1737], ["N", 0.8333, 0.6667, 0.1737], ["N", 0.8333, 0.1667, 0.1737], ["Ga", 0.0, 0.5, 0.214], ["Ga", 0.1667, 0.8333, 0.214], ["Ga", 0.0, 0.0, 0.214], ["Ga", 0.1667, 0.3333, 0.214], ["Ga", 0.3333, 0.6667, 0.214], ["Ga", 0.3333, 0.1667, 0.214], ["Ga", 0.5, 0.5, 0.214], ["Ga", 0.6667, 0.8333, 0.214], ["Ga", 0.5, 0.0, 0.214], ["Ga", 0.6667, 0.3333, 0.214], ["Ga", 0.8333, 0.6667, 0.214], ["Ga", 0.8333, 0.1667, 0.214], ["N", 0.1667, 0.6667, 0.2271], ["N", 0.3333, 1.0, 0.2271], ["N", 0.1667, 0.1667, 0.2271], ["N", 0.3333, 0.5, 0.2271], ["N", 0.5, 0.8333, 0.2271], ["N", 0.5, 0.3333, 0.2271], ["N", 0.6667, 0.6667, 0.2271], ["N", 0.8333, 1.0, 0.2271], ["N", 0.6667, 0.1667, 0.2271], ["N", 0.8333, 0.5, 0.2271], ["N", 0.0, 0.8333, 0.2271], ["N", 1.0, 0.3333, 0.2271], ["H", 0.3333, 1.0, 0.2481], ["H", 0.1667, 0.1667, 0.2481], ["H", 0.3333, 0.5, 0.2481], ["H", 0.5, 0.8333, 0.2481], ["H", 0.6667, 0.6667, 0.2481], ["H", 0.6667, 0.1667, 0.2481], ["H", 0.8333, 0.5, 0.2481], ["H", 0.0, 0.8333, 0.2481], ["H", 1.0, 0.3333, 0.2481], ["Zn", 0.6628, 0.4955, 0.9427], ["O", 0.5109, 0.5131, 0.9635], ["O", 0.8516, 0.8983, 0.6684], ["Al", 0.5902, 0.5539, 0.8028], ["Al", 0.3252, 0.0625, 0.8737], ["O", 0.5074, 0.5151, 0.6155], ["Al", 0.679, 0.2018, 0.9488], ["Al", 0.7364, 0.1359, 0.8328], ["O", 0.8197, 0.3308, 0.7665], ["Al", 0.5889, 0.8822, 0.7386], ["O", 0.7953, 0.4081, 0.7171], ["Zn", 0.1905, 0.6614, 0.9443], ["O", 0.2081, 0.6565, 0.9035], ["O", 0.8066, 0.6584, 0.7066], ["Al", 0.4431, 0.5631, 0.748], ["Zn", 0.6686, 0.5074, 0.6316], ["Zn", 0.2698, 0.6457, 0.772], ["O", 0.6941, 0.836, 0.7169], ["Zn", 0.3239, 0.3374, 0.6292], ["O", 0.6882, 0.3603, 0.6146], ["O", 0.1416, 0.8342, 0.616], ["O", 0.6111, 0.4335, 0.9051], ["O", 0.7471, 0.2085, 0.8642], ["Al", 0.3106, 0.4085, 0.691], ["O", 0.9852, 0.9706, 0.7178], ["Zn", 0.3432, 0.0153, 0.9445], ["O", 0.7893, 0.9116, 0.9111], ["O", 0.2021, 0.2987, 0.8186], ["Al", 0.6309, 0.0495, 0.6366], ["Zn", 0.9886, 0.8149, 0.9465], ["Zn", 0.0544, 0.0211, 0.7564], ["O", 0.1391, 0.2905, 0.963], ["O", 0.0272, 0.5401, 0.6168], ["O", 0.2664, 0.4701, 0.7602], ["Al", 0.6209, 0.8001, 0.8977], ["Zn", 0.3975, 0.0107, 0.7371], ["O", 0.5731, 0.5637, 0.7674], ["Zn", 0.0031, 0.3304, 0.6889], ["Zn", 0.9943, 0.3229, 0.951], ["O", 0.2099, 0.557, 0.8462], ["O", 0.9904, 0.1718, 0.7648], ["Zn", 0.8072, 0.1496, 0.7651], ["Zn", 0.644, 0.317, 0.7774], ["O", 0.5736, 0.6755, 0.6646], ["Zn", 0.9794, 0.168, 0.6323], ["Al", 0.2376, 0.1859, 0.7984], ["O", 0.6334, 0.8125, 0.9636], ["Zn", 0.0774, 0.951, 0.8396], ["O", 0.2246, 0.9173, 0.7552], ["O", 0.7441, 0.7135, 0.8145], ["O", 0.9229, 0.7982, 0.7581], ["Zn", 0.4877, 0.9919, 0.6847], ["O", 0.0275, 0.36, 0.7278], ["Zn", 0.5466, 0.9163, 0.8016], ["Zn", 0.6166, 0.558, 0.6916], ["O", 0.0628, 0.0284, 0.8016], ["O", 0.4967, 0.974, 0.6138], ["O", 0.3873, 0.3556, 0.6657], ["O", 0.0262, 0.8228, 0.9078], ["Al", 0.9424, 0.4498, 0.7391], ["Zn", 0.2039, 0.6395, 0.6967], ["O", 0.3296, 0.1779, 0.615], ["Al", 0.5115, 0.2203, 0.8246], ["Zn", 0.1699, 0.5101, 0.6369], ["Al", 0.1495, 0.1479, 0.9486], ["O", 0.2233, 0.4975, 0.6768], ["O", 0.9949, 0.6899, 0.6655], ["O", 0.6032, 0.1367, 0.8123], ["Al", 0.8403, 0.803, 0.726], ["O", 0.5119, 0.6421, 0.9153], ["Al", 0.8728, 0.5464, 0.6901], ["O", 0.1839, 0.8301, 0.9598], ["O", 0.3127, 0.4051, 0.8723], ["O", 0.1539, 0.3379, 0.6169], ["Zn", 0.7789, 0.3339, 0.6459], ["Zn", 0.958, 0.9447, 0.8946], ["Al", 0.1373, 0.511, 0.8799], ["Zn", 0.0126, 0.6641, 0.8954], ["O", 0.998, 0.0127, 0.6148], ["O", 0.3428, 0.6524, 0.9625], ["O", 0.146, 0.0165, 0.6688], ["O", 0.617, 0.9415, 0.6646], ["O", 0.0917, 0.8053, 0.8178], ["O", 0.81, 0.1595, 0.9617], ["Zn", 0.8409, 0.8431, 0.6309], ["O", 0.5252, 0.047, 0.9609], ["Al", 0.0049, 0.6778, 0.6302], ["Al", 0.3009, 0.459, 0.8373], ["O", 0.2076, 0.2723, 0.7139], ["Zn", 0.1527, 0.8596, 0.6807], ["Zn", 0.1742, 0.0154, 0.6302], ["O", 0.6926, 0.4619, 0.6688], ["Al", 0.8718, 0.306, 0.8877], ["O", 0.6957, 0.9573, 0.8294], ["O", 0.8485, 0.6744, 0.6161], ["O", 0.7561, 0.2583, 0.9163], ["Zn", 0.0646, 0.7412, 0.7474], ["Zn", 0.5929, 0.2587, 0.8932], ["Al", 0.4939, 0.6522, 0.9501], ["O", 0.5039, 0.2117, 0.7518], ["O", 0.619, 0.7202, 0.8667], ["O", 0.4547, 0.5522, 0.8206], ["O", 0.0232, 0.4999, 0.9606], ["O", 0.5511, 0.9047, 0.908], ["O", 0.3018, 0.1525, 0.9617], ["O", 0.3449, 0.8009, 0.8001], ["O", 0.0071, 0.1807, 0.6709], ["O", 0.2881, 0.8921, 0.8627], ["O", 0.0111, 0.9908, 0.9625], ["Zn", 0.3769, 0.8631, 0.8952], ["Zn", 0.5137, 0.5148, 0.8872], ["O", 0.3522, 0.6474, 0.6183], ["O", 0.6624, 0.8098, 0.6145], ["Zn", 0.6221, 0.2488, 0.7188], ["O", 0.6682, 0.9625, 0.7695], ["O", 0.5629, 0.0115, 0.7227], ["O", 0.3939, 0.0645, 0.9068], ["O", 0.8015, 0.1504, 0.6188], ["Zn", 0.9247, 0.7868, 0.7983], ["Zn", 0.2613, 0.9278, 0.7944], ["O", 0.3002, 0.8362, 0.6923], ["Al", 0.1707, 0.2414, 0.8835], ["O", 0.1179, 0.1449, 0.9138], ["Zn", 0.4942, 0.2589, 0.667], ["Zn", 0.7118, 0.9723, 0.9392], ["O", 0.906, 0.9193, 0.8552], ["O", 0.4374, 0.7236, 0.7457], ["Al", 0.0116, 0.0347, 0.6838], ["O", 0.3449, 0.1215, 0.809], ["O", 0.899, 0.2514, 0.8162], ["O", 0.2351, 0.2074, 0.7625], ["O", 0.5998, 0.1634, 0.6583], ["O", 0.5976, 0.392, 0.8092], ["O", 0.8287, 0.6545, 0.9612], ["O", 0.9634, 0.4908, 0.881], ["O", 0.0566, 0.566, 0.7701], ["O", 0.4529, 0.5056, 0.7141], ["Al", 0.14, 0.3053, 0.7457], ["Al", 0.6813, 0.843, 0.6794], ["Zn", 0.9999, 0.163, 0.807], ["Zn", 0.3551, 0.2312, 0.7304], ["Zn", 0.2307, 0.7456, 0.8351], ["O", 0.1917, 0.1039, 0.866], ["O", 0.671, 0.3399, 0.9635], ["O", 0.4324, 0.1549, 0.7017], ["O", 0.4792, 0.2038, 0.8596], ["Al", 0.5139, 0.6707, 0.6307], ["O", 0.0491, 0.3203, 0.8866], ["Al", 0.7364, 0.8242, 0.8411], ["O", 0.0358, 0.6132, 0.7172], ["O", 0.9283, 0.4288, 0.6701], ["Zn", 0.9657, 0.4167, 0.7959]]}, "definitions": "The barrier for holes is the channel's valence edge less the insulator's, and that for electrons is the insulator's conduction edge less the channel's. By our own rule, the glass's valence edge passes over one filled level for every 20 anions, which in oxides usually puts it 0.2 to 0.7 eV under the highest, and with nitrogen can put it further. Its conduction edge passes over up to as many empty levels that are spread over fewer than ten atoms.", "run_times": ["r²SCAN and HSE06 on the channel's crystal (4 atoms): 11 s on 16 vCPUs (Intel Xeon).", "melt, quench and vibrations of the glass with PET-MAD, 6 runs (132 atoms): 1,769 to 4,527 s each on 4 vCPUs (AMD EPYC, Intel Xeon).", "r²SCAN relaxation of the glass in the DFT code, 6 runs (132 atoms): 262 to 813 s each on 16 vCPUs (Intel Xeon).", "levels of the glass in the DFT code, once with HSE06 and twice with dielectric-dependent PBE0, 6 runs (132 atoms): 365 to 1,210 s each on 16 vCPUs (AMD EPYC, Intel Xeon).", "melt and quench of the insulator on the channel with PET-MAD, 10 runs (320 atoms): 1,174 to 2,878 s each on 16 vCPUs (AMD EPYC, Intel Xeon).", "r²SCAN relaxation of the stack in the DFT code, 10 runs (410 atoms): 334 to 1,357 s each on 16 vCPUs (Intel Xeon)."]}